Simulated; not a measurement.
{"formula": "Cs2SbBr6Cl", "space_group": "Fm-3m", "property": "Mössbauer parameters", "of": {"nucleus": "121Sb"}, "method": {"name": "r²SCAN+rVV10", "program": "dft", "known_error": "In our tests its isomer shifts missed 16 measured ones by 0.5 mm/s on average, and its quadrupole couplings missed 83 measured ones of various elements, three of them Sb's, by 10% in the median."}, "notes": ["The parameters are for atoms at rest. Velocities are for the γ ray of 37.13 keV.", "The isomer shift is against InSb, from the density at the nucleus by a straight line that is fitted to the measured shifts of 16 sites. In our tests that line put InSb itself at +0.47 mm/s, and not at zero. How well it ranks similar crystals hasn't been tested.", "The values leave out spin–orbit coupling."], "caution": "The crystal's structure or ground state is in some doubt; see the notes after the results.", "values": {"sites": {"Sb": {"isomer_shift_mm_per_s": 0.25, "quadrupole_coupling_mm_per_s": 0}}}, "structure": {"cell": {"a": 11.29}, "sites": [["Cs", "8c", 0.25, 0.25, 0.25], ["Sb", "4a", 0, 0, 0], ["Br", "24e", 0.2319, 0, 0], ["Cl", "4b", 0.5, 0.5, 0.5]], "relaxed_in": "r²SCAN+rVV10", "starting_structure": "a calculated one from the Alexandria database"}, "ground_state": {"method": "r²SCAN+rVV10", "program": "dft", "energy_above_hull_meV_per_atom": 80, "magnetic_order": "none"}, "notes_on_the_results": {"notes": ["By Löwdin's projections, Sb's valence shell holds 1.53 s and 2.42 p electrons. These counts move charge from anions to cations, so they compare only between sites with like neighbours, and to about 0.03 electron. In a few test crystals an s electron was worth about −19 mm/s of shift, and a p electron +1.", "The remaining notes are on the crystal's structure and ground state.", "In r²SCAN+rVV10, a gap as narrow as this crystal's is often half the real one, or less."]}, "run_times": {"this_property": ["r²SCAN+rVV10 single point with electric field gradients (10 atoms, 5×5×5 k-mesh): 7 s on 4 vCPUs (AMD EPYC).", "r²SCAN+rVV10 single point (10 atoms, 5×5×5 k-mesh): 8 s on 4 vCPUs (AMD EPYC).", "Together these used 60 vCPU-seconds."]}}